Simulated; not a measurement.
{"material": "amorphous SiO₂/largely crystalline HfO₂ with an oxide layer of W, at 3.6×10¹⁴ cations/cm²", "family": "thinner and thicker dipole layers between amorphous silica and largely crystalline hafnia", "design": {"dopant": "W", "codopant": null, "share": 50, "cations": 4}, "added_cations_1e14_per_cm2": {"W": 3.63}, "method": "Learned potentials made this structure. NEP89 quenched the two films, and PET-MAD relaxed them, and then, with every mass set to 25 u, melted the middle of the stack at 5000 K, held it at 3200 K for 4.5 ps, cooled it to 1400 K in 9 ps and then to 100 K, and relaxed it. r²SCAN at 500 eV (PAW, Γ point, dipole correction) then relaxed it for up to 12 steps, towards 0.12 eV/Å. Atoms tagged 0 stayed where the potentials put them, and those tagged 2 moved as one body. The undoped stacks' and crystalline oxides' values were calculated beforehand in the DFT code, with the same PAW files. A threshold shift is the vacuum step of a blank, which is the same stack with a layer of HfO₂, less this stack's. The blank's layer has as many cations as this one. What HSE06 adds to the blank is taken from a blank with eight. No cell was tested for whether bonds still join the silica to the hafnia.", "check_against_measurements": "At this dose the method failed its check. With La, Al and Y, mean shifts from the blank were 0.165 V off, where predicting no shift gives 0.166, though the three came out in the measured order. From the stack with no layer, which wasn't the check's zero, they were 0.05 V off. The measured values were interpolated or scaled from other doses, and the other elements and quantities are unchecked at this one. No measured shift was compared for W.", "limits": "There is no silicon channel, gate metal or fixed charge, and the layer was put at the interface by hand. The potentials have no explicit long-range electrostatics. PET-MAD's energies favour large dipoles more than r²SCAN's do, so it probably exaggerates differences between layers. The slab's free faces can set its gap. The melt's height is fixed by an assumed volume for each oxide, which the added thickness mostly repeats.", "note": "This is one small glass. Its step scatters from glass to glass by 0.6 to 1.2 V, depending on the layer, so only the mean of many is a prediction. A state's shares are as the DFT code divides it among the atoms, and another division would give other shares.", "zero_of_the_shifts": "The blank only adds HfO₂ to HfO₂, which should shift nothing, yet its vacuum step lies 0.21 ± 0.05 V from that of the stack with no layer, for an unknown cause. So the zero of these shifts is unsure by about that much, and those from the blank were mostly more negative than the measured ones. This layer's mean shift is negative from the blank and positive from the stack with no layer, so the calculation doesn't show which way it moves a threshold.", "threshold_shift_of_all_cells_V": {"mean": -0.189, "standard_error": 0.075, "cells": 126, "mean_from_the_stack_with_no_layer": 0.023}, "r2SCAN": {"vacuum_step_hafnia_less_silica_eV": -1.893, "slab_gap_eV": 3.415, "highest_filled_state_shares": {"O": 0.95, "Si": 0.01, "Hf": 0.05, "W": 0.0}, "lowest_empty_state_shares": {"O": 0.38, "Si": 0.0, "Hf": 0.12, "W": 0.49}, "threshold_shift_V": 0.027, "largest_force_left_eV_per_angstrom": 0.066, "dopants": {"W": {"effective_coordination_number": 4.41, "oxygen_bond_angstrom": 1.816, "share_of_its_oxygens_on_Si": 0.11, "share_of_its_oxygens_on_Hf": 0.78}}, "Si_O_Si_bridges": 43, "oxygens_on_one_Si": 10, "O_O_bonds": 0}, "structure_from_the_learned_potentials": {"cell_angstrom": [10.5, 10.5, 29.0], "elements": "O Si O O Si Si O O O O O Si O Si O Si O O Si O O O O Si Si O Si O Si O Si O O O Si Si O O Si O O O Si O Si O Si Si Si O O O Si Si O O O Si O O O O O O O Si O O O O O O O O O Hf Hf O O O O O O O O Hf O O O O O O O Hf O O O O O O Hf Hf O O O O Hf O Hf Hf O O O Hf Hf O O O O Hf O O O Hf O Hf O O O Hf Hf Hf O Hf O Hf O Hf Hf Hf Hf O O Hf W O O O O O W O W O O O O W O O", "tags": "1000001100100110001011011011110010101011100100010011000011100010000010102122111222221221122212122111122111111221111212211121222222222211112211111111111111111111", "positions_angstrom": [[8.55, 9.353, 9.743], [5.124, 1.172, 6.347], [5.323, 3.706, 8.685], [8.865, 1.651, 6.05], [7.66, 2.62, 6.569], [10.136, 1.412, 7.02], [5.549, 1.206, 12.775], [4.241, 0.099, 10.549], [8.237, 4.099, 6.316], [4.528, 6.225, 8.691], [10.139, 9.472, 11.81], [8.641, 9.618, 8.177], [7.549, 8.554, 5.325], [4.338, 8.536, 19.035], [2.68, 7.41, 14.626], [0.167, 6.698, 8.711], [8.772, 8.165, 7.475], [3.753, 8.69, 9.152], [3.021, 10.084, 9.593], [9.89, 0.076, 7.898], [9.174, 3.565, 10.264], [3.062, 7.436, 11.942], [0.75, 8.021, 7.915], [9.301, 8.46, 10.866], [0.458, 0.324, 11.373], [2.434, 0.303, 8.211], [6.916, 6.864, 11.097], [8.098, 7.789, 11.722], [2.533, 3.516, 11.028], [3.326, 4.558, 10.114], [5.025, 7.752, 8.735], [9.002, 6.321, 5.506], [6.07, 1.828, 10.393], [10.246, 2.674, 8.049], [6.627, 2.268, 13.396], [6.013, 2.256, 8.882], [3.614, 2.392, 11.449], [3.163, 4.462, 7.288], [10.31, 2.597, 9.673], [7.276, 3.132, 12.214], [0.74, 5.252, 14.704], [3.552, 1.296, 5.967], [1.809, 5.321, 6.985], [5.043, 8.216, 17.593], [9.44, 5.14, 6.535], [1.423, 5.681, 8.538], [2.34, 0.419, 6.601], [8.382, 4.118, 11.56], [8.935, 7.883, 5.866], [7.305, 10.165, 7.452], [1.766, 10.192, 10.618], [7.592, 5.402, 10.943], [4.047, 4.688, 8.68], [1.264, 8.144, 6.366], [5.156, 1.198, 7.985], [0.493, 4.634, 6.265], [6.257, 7.65, 9.828], [4.83, 1.358, 11.33], [10.054, 1.125, 10.281], [9.471, 5.82, 8.012], [0.996, 1.225, 6.195], [10.416, 8.448, 5.462], [5.715, 6.626, 12.16], [2.024, 6.709, 6.119], [6.22, 2.295, 5.857], [6.49, 9.203, 6.404], [7.465, 2.416, 8.173], [5.609, 8.139, 7.26], [10.19, 7.265, 10.157], [2.268, 9.375, 6.078], [1.318, 2.982, 10.104], [5.518, 10.246, 5.669], [4.376, 5.072, 23.625], [1.12, 8.539, 20.048], [6.86, 10.321, 21.857], [8.335, 3.321, 23.244], [5.208, 6.025, 18.221], [5.498, 8.579, 20.086], [1.87, 1.196, 17.52], [1.611, 3.318, 21.858], [4.378, 8.57, 23.622], [6.858, 3.322, 21.862], [9.583, 3.33, 21.657], [4.379, 1.571, 23.622], [5.281, 6.194, 16.104], [5.746, 5.072, 22.152], [4.336, 10.323, 21.665], [3.509, 7.028, 19.11], [9.474, 4.233, 12.748], [1.611, 6.818, 21.861], [1.936, 1.566, 23.672], [9.63, 1.573, 23.61], [5.572, 1.998, 19.698], [0.497, 5.068, 22.144], [0.661, 1.41, 12.579], [7.19, 8.572, 23.673], [1.935, 5.066, 23.674], [0.166, 1.464, 20.045], [2.762, 1.547, 20.108], [7.406, 2.314, 16.986], [8.54, 6.768, 19.652], [0.5, 8.567, 22.141], [4.332, 6.823, 21.666], [1.836, 6.332, 17.173], [6.199, 10.297, 15.768], [7.881, 10.283, 17.786], [8.911, 0.079, 19.593], [8.284, 2.017, 19.445], [5.944, 8.205, 15.851], [0.501, 1.567, 22.14], [7.191, 1.57, 23.672], [10.393, 10.053, 18.356], [2.588, 3.769, 18.309], [1.683, 0.035, 19.392], [3.858, 3.032, 19.696], [1.936, 8.569, 23.672], [0.672, 2.577, 15.346], [6.86, 6.821, 21.862], [1.613, 10.319, 21.855], [0.517, 3.239, 13.44], [3.987, 5.318, 13.828], [0.499, 5.157, 20.006], [9.629, 5.073, 23.618], [6.805, 3.277, 18.803], [9.631, 8.57, 23.613], [8.336, 6.819, 23.245], [4.331, 3.326, 21.667], [9.583, 6.822, 21.656], [7.189, 5.071, 23.675], [3.081, 3.317, 23.251], [8.337, 10.32, 23.242], [5.748, 1.57, 22.15], [9.586, 10.322, 21.656], [3.083, 10.317, 23.248], [8.373, 8.682, 19.852], [4.725, 4.335, 15.465], [5.338, 4.041, 17.48], [9.887, 3.357, 19.557], [3.083, 6.817, 23.251], [5.749, 8.572, 22.15], [1.416, 6.775, 19.187], [10.004, 7.142, 18.305], [5.447, 4.737, 19.864], [9.308, 8.808, 17.033], [1.63, 2.821, 16.908], [7.735, 1.502, 14.311], [7.012, 6.56, 18.454], [7.829, 7.946, 16.063], [9.26, 10.466, 15.746], [0.075, 3.447, 17.695], [1.315, 6.712, 15.488], [8.301, 4.579, 19.441], [4.186, 6.984, 13.137], [3.039, 3.394, 15.809], [5.023, 8.327, 14.069], [0.114, 8.019, 15.637], [3.284, 9.668, 18.736], [7.67, 0.771, 16.074], [1.934, 4.073, 12.405], [5.895, 3.246, 14.44]]}, "structure_after_r2SCAN": {"cell_angstrom": [10.5, 10.5, 29.0], "elements": "O Si O O Si Si O O O O O Si O Si O Si O O Si O O O O Si Si O Si O Si O Si O O O Si Si O O Si O O O Si O Si O Si Si Si O O O Si Si O O O Si O O O O O O O Si O O O O O O O O O Hf Hf O O O O O O O O Hf O O O O O O O Hf O O O O O O Hf Hf O O O O Hf O Hf Hf O O O Hf Hf O O O O Hf O O O Hf O Hf O O O Hf Hf Hf O Hf O Hf O Hf Hf Hf Hf O O Hf W O O O O O W O W O O O O W O O", "tags": "1000001100100110001011011011110010101011100100010011000011100010000010102122111222221221122212122111122111111221111212211121222222222211112211111111111111111111", "positions_angstrom": [[8.545, 9.352, 9.744], [5.124, 1.172, 6.347], [5.323, 3.706, 8.685], [8.865, 1.651, 6.05], [7.66, 2.62, 6.569], [10.136, 1.412, 7.02], [5.536, 1.166, 12.767], [4.212, 0.107, 10.552], [8.237, 4.099, 6.316], [4.528, 6.225, 8.691], [10.129, 9.466, 11.815], [8.641, 9.618, 8.177], [7.549, 8.554, 5.325], [4.165, 8.496, 19.077], [2.602, 7.337, 14.626], [0.167, 6.698, 8.711], [8.772, 8.165, 7.475], [3.753, 8.69, 9.152], [3.005, 10.076, 9.589], [9.89, 0.076, 7.898], [9.182, 3.577, 10.281], [3.033, 7.438, 11.956], [0.75, 8.021, 7.915], [9.293, 8.458, 10.865], [0.44, 0.32, 11.37], [2.434, 0.303, 8.211], [6.899, 6.864, 11.113], [8.094, 7.78, 11.721], [2.524, 3.51, 11.028], [3.314, 4.553, 10.109], [5.025, 7.752, 8.735], [9.002, 6.321, 5.506], [6.063, 1.821, 10.391], [10.246, 2.674, 8.049], [6.586, 2.245, 13.403], [6.013, 2.256, 8.882], [3.62, 2.408, 11.471], [3.163, 4.462, 7.288], [10.307, 2.596, 9.677], [7.272, 3.094, 12.231], [0.661, 5.198, 14.74], [3.552, 1.296, 5.967], [1.809, 5.321, 6.985], [4.882, 8.19, 17.641], [9.44, 5.14, 6.535], [1.423, 5.681, 8.538], [2.34, 0.419, 6.601], [8.364, 4.099, 11.576], [8.935, 7.883, 5.866], [7.305, 10.165, 7.452], [1.744, 10.192, 10.609], [7.55, 5.384, 10.993], [4.047, 4.688, 8.68], [1.264, 8.144, 6.366], [5.156, 1.198, 7.985], [0.493, 4.634, 6.265], [6.254, 7.638, 9.833], [4.819, 1.358, 11.326], [10.032, 1.126, 10.284], [9.471, 5.82, 8.012], [0.996, 1.225, 6.195], [10.416, 8.448, 5.462], [5.701, 6.684, 12.195], [2.024, 6.709, 6.119], [6.22, 2.295, 5.857], [6.49, 9.203, 6.404], [7.465, 2.416, 8.173], [5.609, 8.139, 7.26], [10.185, 7.265, 10.156], [2.268, 9.375, 6.078], [1.326, 2.949, 10.1], [5.518, 10.246, 5.669], [4.184, 5.041, 23.676], [0.965, 8.503, 20.099], [6.669, 10.29, 21.909], [8.144, 3.29, 23.296], [5.06, 5.993, 18.256], [5.312, 8.537, 20.142], [1.787, 1.208, 17.569], [1.419, 3.287, 21.91], [4.186, 8.539, 23.673], [6.666, 3.291, 21.913], [9.391, 3.298, 21.708], [4.187, 1.54, 23.674], [5.162, 6.193, 16.136], [5.554, 5.041, 22.203], [4.144, 10.292, 21.716], [3.334, 6.994, 19.145], [9.45, 4.208, 12.773], [1.419, 6.786, 21.912], [1.744, 1.535, 23.724], [9.439, 1.542, 23.662], [5.395, 1.968, 19.741], [0.305, 5.037, 22.195], [0.643, 1.409, 12.576], [6.998, 8.541, 23.724], [1.743, 5.034, 23.725], [-0.004, 1.427, 20.09], [2.581, 1.53, 20.191], [7.289, 2.276, 17.025], [8.382, 6.742, 19.694], [0.308, 8.536, 22.193], [4.14, 6.792, 21.718], [1.677, 6.351, 17.197], [6.063, 10.304, 15.825], [7.768, 10.234, 17.808], [8.753, 0.032, 19.609], [8.119, 1.975, 19.491], [5.812, 8.208, 15.916], [0.309, 1.536, 22.192], [6.999, 1.539, 23.723], [10.262, 10.001, 18.396], [2.472, 3.799, 18.366], [1.53, 0.011, 19.445], [3.688, 2.996, 19.753], [1.744, 8.538, 23.724], [0.629, 2.538, 15.37], [6.668, 6.79, 21.914], [1.421, 10.287, 21.907], [0.498, 3.225, 13.455], [3.978, 5.295, 13.802], [0.32, 5.131, 20.054], [9.437, 5.042, 23.669], [6.649, 3.236, 18.845], [9.439, 8.538, 23.664], [8.145, 6.788, 23.297], [4.139, 3.295, 21.718], [9.392, 6.791, 21.708], [6.997, 5.04, 23.726], [2.889, 3.286, 23.302], [8.145, 10.288, 23.294], [5.556, 1.539, 22.202], [9.395, 10.29, 21.708], [2.891, 10.286, 23.3], [8.203, 8.647, 19.931], [4.666, 4.32, 15.469], [5.277, 4.038, 17.479], [9.727, 3.319, 19.596], [2.891, 6.786, 23.302], [5.557, 8.54, 22.202], [1.24, 6.748, 19.22], [9.842, 7.128, 18.345], [5.274, 4.698, 19.898], [9.217, 8.781, 17.013], [1.528, 2.83, 16.949], [7.662, 1.468, 14.346], [6.849, 6.56, 18.513], [7.694, 7.924, 16.123], [9.167, 10.455, 15.785], [-0.034, 3.417, 17.746], [1.216, 6.684, 15.488], [8.144, 4.541, 19.459], [4.152, 6.982, 13.154], [2.957, 3.456, 15.878], [4.925, 8.336, 14.124], [-0.012, 7.975, 15.602], [3.12, 9.64, 18.779], [7.562, 0.749, 16.102], [1.896, 4.063, 12.4], [5.826, 3.216, 14.435]]}, "run_times": ["melt and quench of 2 cells with the learned potential PET-MAD, 64 runs (160 atoms): 2,167 to 4,503 s each on 4 vCPUs (AMD EPYC, Intel Xeon).", "r²SCAN relaxation, 128 runs (160 atoms): 120 to 863 s each on 16 vCPUs (AMD EPYC, Intel Xeon).", "HSE06 single point, 4 runs (160 atoms): 440 to 1,287 s each on 16 vCPUs (AMD EPYC, Intel Xeon)."]}